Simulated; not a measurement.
{"formula": "AgZnPdF6", "space_group": "C2/c", "property": "phonon spectrum", "method": {"name": "harmonic phonons by finite displacements in r²SCAN", "program": "The DFT code for the forces and phonopy 4.13 for the interpolation, with our own scripts for the force constants and sums", "known_error": "In our tests of r²SCAN on magnetic insulators, mostly with a U, the highest optical frequency at Γ, without any longitudinal shift, was typically 1% from the measured one and at worst 35% (17 crystals), and the entropy, which lacks the spins' part, up to 22% too low (4)."}, "notes": ["The force constants are from frozen waves at 6 distinct wavevectors, on a superlattice that is at least 10 Å across.", "The LO–TO splitting is from Born charges and ε∞ found by perturbation theory with PBEsol+U, on the crystal as relaxed in PBEsol+U, with a U of 3.5 eV on Pd, so the longitudinal modes and the highest frequency are less sure than the rest.", "The optical frequencies at Γ are without the shift of the longitudinal modes.", "The sums over the modes are given whether or not the crystal survives to each temperature, and leave out anharmonicity, thermal expansion and the spins' part.", "An instability between the calculated wavevectors could be missed, as could a weak one to a uniform strain.", "The Debye temperature is that of a Debye spectrum with the same mean frequency, and can lie far from the usual one, which rests on the sound waves.", "The dispersion's lines are in the reciprocal axes of the conventional cell, and run from Γ up to the wave that doubles the primitive cell. A point with * is interpolated, which is least sure for the lowest branches, and can make a real mode imaginary. At ζ = 0 the longitudinal modes have their shift for that direction.", "Wavevectors q are in the reciprocal axes of the conventional cell. After ≡ comes the shortest equivalent one.", "The remaining notes are on the crystal's structure and ground state.", "r²SCAN can choose the wrong magnetic order, or give one to a crystal that really has none."], "caution": "The crystal's structure or ground state is in some doubt; see the notes after the results.", "structure": {"cell": {"a": 5.498, "b": 9.176, "c": 10.044, "beta": 90.02}, "sites": [["Ag", "4a", 0, 0, 0], ["Zn", "4e", 0, 0.3248, 0.25], ["Pd", "4e", 0, 0.6627, 0.25], ["F", "8f", 0.1415, 0.4999, 0.6459], ["F", "8f", 0.1628, 0.1802, 0.1351], ["F", "8f", 0.1712, 0.1839, 0.646]], "relaxed_in": "r²SCAN", "starting_structure": "a calculated one from the Alexandria database"}, "values": {"has_imaginary_modes": false, "highest_frequency_cm-1": 530, "optical_frequencies_at_gamma_cm-1": [44, 53, 68, 75, 83, 85, 93, 100, 106, 110, 121, 132, 134, 138, 142, 167, 169, 178, 178, 179, 184, 193, 195, 212, 217, 220, 223, 227, 233, 241, 254, 272, 275, 312, 313, 318, 330, 341, 352, 352, 357, 381, 394, 402, 408, 436, 436, 490, 495, 503, 519], "highest_longitudinal_frequency_at_gamma_cm-1": 523, "frequencies_at_zone_boundary_cm-1": {"q = (0, 0, 1/2)": [27, 27, 31, 31, 46, 46, 86, 86, 97, 97, 106, 106, 108, 108, 135, 135, 138, 138, 169, 169, 179, 179, 182, 182, 193, 193, 214, 214, 221, 221, 231, 231, 247, 247, 273, 273, 314, 314, 323, 323, 345, 345, 356, 356, 391, 391, 406, 406, 436, 436, 493, 493, 519, 519], "q = (1, 0, 0) ≡ (0, 1, 0)": [32, 38, 49, 57, 73, 75, 76, 77, 81, 88, 91, 108, 116, 117, 124, 136, 139, 144, 146, 153, 161, 167, 167, 172, 174, 192, 205, 219, 224, 233, 236, 237, 254, 261, 282, 293, 313, 323, 324, 328, 338, 360, 363, 367, 394, 396, 404, 411, 415, 426, 495, 503, 520, 530], "q = (1/2, 1/2, 0)": [35, 41, 45, 56, 69, 75, 76, 78, 83, 87, 89, 105, 122, 128, 130, 136, 143, 152, 159, 161, 166, 166, 175, 181, 185, 188, 192, 201, 216, 220, 243, 243, 249, 257, 293, 297, 321, 327, 328, 345, 348, 355, 364, 369, 374, 387, 404, 411, 422, 432, 498, 504, 513, 514], "q = (1/2, 1/2, 1/2)": [42, 43, 50, 52, 61, 64, 81, 82, 84, 85, 97, 100, 124, 126, 131, 133, 148, 152, 159, 160, 162, 170, 176, 178, 186, 186, 191, 201, 218, 218, 242, 245, 252, 254, 292, 298, 325, 325, 331, 340, 346, 354, 369, 369, 376, 387, 407, 408, 424, 430, 500, 500, 511, 518], "q = (1, 0, 1/2) ≡ (0, 1, 1/2)": [42, 42, 51, 51, 64, 64, 80, 80, 88, 88, 96, 96, 121, 121, 125, 125, 143, 143, 157, 157, 157, 157, 167, 167, 185, 185, 212, 212, 228, 228, 239, 239, 258, 258, 288, 288, 319, 319, 324, 324, 353, 353, 363, 363, 392, 392, 412, 412, 418, 418, 499, 499, 525, 525]}, "dispersion_cm-1": {"(ζ, 0, 0)": {"ζ = 0": [0, 0, 0, 44, 53, 68, 75, 84, 85, 98, 100, 106, 110, 121, 132, 134, 138, 144, 167, 171, 178, 178, 181, 184, 193, 195, 212, 219, 220, 223, 229, 233, 241, 254, 275, 283, 312, 313, 330, 338, 341, 352, 357, 369, 381, 395, 402, 408, 436, 436, 490, 495, 512, 519], "ζ = 1/2*": [45, 49, 54, 61, 64, 71, 73, 77, 86, 87, 93, 98, 108, 118, 135, 136, 138, 150, 157, 162, 171, 175, 179, 181, 183, 191, 193, 195, 220, 225, 233, 234, 258, 259, 294, 297, 322, 326, 330, 342, 352, 360, 364, 368, 374, 385, 406, 412, 424, 425, 504, 505, 509, 512], "ζ = 1": [32, 38, 49, 57, 73, 75, 76, 77, 81, 88, 91, 108, 116, 117, 124, 136, 139, 144, 146, 153, 161, 167, 167, 172, 174, 192, 205, 219, 224, 233, 236, 237, 254, 261, 282, 293, 313, 323, 324, 328, 338, 360, 363, 367, 394, 396, 404, 411, 415, 426, 495, 503, 520, 530]}, "(0, ζ, 0)": {"ζ = 0": [0, 0, 0, 44, 53, 68, 75, 83, 85, 93, 102, 106, 110, 124, 134, 138, 138, 142, 167, 169, 178, 179, 183, 184, 193, 198, 212, 217, 221, 223, 227, 233, 241, 255, 272, 275, 312, 313, 318, 331, 341, 352, 352, 367, 381, 394, 402, 419, 436, 438, 490, 503, 519, 521], "ζ = 1/2*": [25, 36, 40, 50, 58, 76, 76, 80, 82, 86, 98, 105, 108, 121, 122, 135, 136, 143, 158, 166, 168, 180, 184, 186, 189, 192, 205, 212, 217, 224, 233, 237, 251, 257, 278, 280, 313, 318, 321, 328, 340, 356, 356, 366, 392, 395, 406, 411, 425, 433, 500, 507, 510, 525], "ζ = 1": [32, 38, 49, 57, 73, 75, 76, 77, 81, 88, 91, 108, 116, 117, 124, 136, 139, 144, 146, 153, 161, 167, 167, 172, 174, 192, 205, 219, 224, 233, 236, 237, 254, 261, 282, 293, 313, 323, 324, 328, 338, 360, 363, 367, 394, 396, 404, 411, 415, 426, 495, 503, 520, 530]}, "(0, 0, ζ)": {"ζ = 0": [0, 0, 0, 44, 53, 68, 75, 84, 93, 96, 100, 107, 110, 121, 132, 134, 138, 142, 167, 169, 178, 178, 179, 184, 193, 195, 212, 217, 220, 223, 227, 233, 241, 254, 272, 275, 312, 313, 320, 330, 341, 352, 354, 357, 381, 401, 402, 408, 436, 436, 490, 495, 516, 519], "ζ = 1/4*": [14, 16, 24, 39, 46, 62, 79, 90, 91, 98, 99, 107, 109, 116, 133, 135, 137, 141, 168, 169, 179, 179, 180, 184, 193, 194, 212, 216, 220, 222, 228, 232, 243, 252, 273, 274, 313, 314, 320, 328, 342, 349, 355, 356, 384, 397, 404, 408, 436, 436, 491, 494, 517, 520], "ζ = 1/2": [27, 27, 31, 31, 46, 46, 86, 86, 97, 97, 106, 106, 108, 108, 135, 135, 138, 138, 169, 169, 179, 179, 182, 182, 193, 193, 214, 214, 221, 221, 231, 231, 247, 247, 273, 273, 314, 314, 323, 323, 345, 345, 356, 356, 391, 391, 406, 406, 436, 436, 493, 493, 519, 519]}}, "density_of_states": {"bin_width_cm-1": 40, "percent_of_modes": [3, 11, 11, 10, 15, 9, 5, 5, 10, 7, 7, 0, 7, 1]}, "mean_frequency_cm-1": 234, "mean_frequency_by_element_cm-1": {"Ag": 93, "Zn": 177, "Pd": 212, "F": 270}, "debye_temperature_of_the_mean_frequency_K": 449, "widest_gap_cm-1": 52, "branch_groups": [{"branches": 34, "range_cm-1": [0, 265], "kinetic_energy_percent": {"F": 55, "Ag": 18, "Zn": 15, "Pd": 13}}, {"branches": 2, "range_cm-1": [272, 300], "kinetic_energy_percent": {"F": 88}}, {"branches": 14, "range_cm-1": [312, 438], "kinetic_energy_percent": {"F": 90}}, {"branches": 4, "range_cm-1": [490, 530], "kinetic_energy_percent": {"F": 72, "Pd": 27}}], "zero_point_energy_meV_per_atom": 43.5, "vibrational_free_energy_meV_per_atom": {"50 K": 43, "100 K": 40, "200 K": 24, "298 K": -2, "600 K": -120, "1000 K": -335}, "vibrational_entropy_J_per_K_mol_atoms": {"50 K": 3.5, "100 K": 9.6, "200 K": 20.6, "298 K": 28.9, "600 K": 45.1, "1000 K": 57.6}, "isochoric_heat_capacity_J_per_K_mol_atoms": {"50 K": 5.9, "100 K": 12.3, "200 K": 19.2, "298 K": 21.9, "600 K": 24.1, "1000 K": 24.6}, "isochoric_specific_heat_at_298_K_J_per_g_K": 0.501, "mean_on_site_force_constant_N_per_m": {"Ag": 68, "Zn": 162, "Pd": 452, "F": 100}, "rms_displacement_along_one_axis_at_298_K_Å": {"Ag": 0.121, "Zn": 0.12, "Pd": 0.108, "F": 0.144}, "rms_displacement_along_one_axis_at_0_K_Å": {"Ag": 0.045, "Zn": 0.047, "Pd": 0.039, "F": 0.069}, "rms_displacement_by_axis_at_298_K_Å": {"Ag": {"a": 0.133, "b": 0.12, "c": 0.11}, "Zn": {"a": 0.11, "b": 0.104, "c": 0.144}, "Pd": {"a": 0.101, "b": 0.098, "c": 0.123}, "F": {"a": 0.14, "b": 0.136, "c": 0.154}}}, "ground_state": {"method": "r²SCAN", "program": "dft", "energy_above_hull_meV_per_atom": 53, "magnetic_order": "antiferromagnetic", "kind_of_order_is_decided_in_this_method": false}, "notes_on_the_results": {"notes": ["The zone's boundary is listed only where a wave doubles the cell. The softest mode there has 32% of its kinetic energy on F, 29% on Pd, 21% on Ag and 18% on Zn, and moves the atoms mostly along a.", "The forces are those of its calculated antiferromagnetic order at 0 K.", "The remaining notes are on the crystal's structure and ground state.", "The crystal's relaxation began in space group P-31c with 18 atoms in the primitive cell, and didn't keep that symmetry.", "The magnetic order is undecided, since the states that were compared may fill their orbitals differently.", "Against the structure on which the magnetic orders were first compared, the lowest one's relaxation strains the crystal by up to 2.4% and shifts atoms by up to 0.12 Å.", "Without a U, the gap in r²SCAN of a compound with moments on an open d shell can be several times too narrow."]}, "run_times": {"this_property": ["r²SCAN single point, 134 runs (spin-polarised): from 51 s (36 atoms, 120 k-points) to 3.3 min (72 atoms, 60 k-points) on 16 vCPUs (AMD EPYC), summing to 4.8 h.", "PBEsol+U single point, 4 runs (36 atoms, spin-polarised): from 10 s (24 k-points) to 31 s (96 k-points) on 16 vCPUs (AMD EPYC), summing to 78 s.", "PBEsol+U search for the lowest filling of the orbitals (36 atoms, 6 k-points, spin-polarised, light settings): 1.7 min on 4 vCPUs (AMD EPYC).", "PBEsol+U relaxation (36 atoms, 54 k-points, spin-polarised, 8 steps): 46 s on 16 vCPUs (AMD EPYC).", "PBEsol+U single point with band energies, 2 runs (36 atoms, 90 k-points, spin-polarised): 45 s (bands at 30 k-points) and 67 s (bands at 94 k-points) on 16 vCPUs (AMD EPYC).", "PBEsol+U DFPT permittivity and Born charges with their ground state (36 atoms, 90 k-points, further k-points of its own for the field's response, spin-polarised): 3.0 min on 16 vCPUs (AMD EPYC).", "phonopy, phonon spectrum and thermal properties from given force constants (18 atoms): 6 s on 4 vCPUs (AMD EPYC).", "phonopy, phonon density of states from given force constants (18 atoms): 3 s on 4 vCPUs (AMD EPYC).", "phonopy, phonon dispersion from given force constants (18 atoms): 2 s on 4 vCPUs (AMD EPYC).", "Together these used 79 vCPU-hours."]}}